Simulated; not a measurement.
{"formula": "CdS", "space_group": "F-43m", "property": "relaxed structure and ground state", "method": {"name": "AM05", "program": "VASP 6.6.1", "in_general": "The crystal is relaxed with density functional theory in VASP, a plane-wave PAW code, using AM05, a GGA functional, with spin. DFT starts from a learned potential's guess (PET-MAD or PET-OMat) where that lies near the starting structure, and from the starting structure too where the guess goes far. A few collinear magnetic orders are tried wherever a moment survives, and the relaxation keeps the starting symmetry unless such an order lowers it. All this is at 0 K, for perfectly ordered crystals, without zero-point energy, spin–orbit coupling, a Hubbard U or long-range dispersion forces. VASP gives the energies, forces and stresses, and our own optimiser moves the atoms and the cell, with the stress corrected for the finite cutoff."}, "structure": {"cell": {"a": 5.844}, "sites": [["Cd", "4a", 0, 0, 0], ["S", "4c", 0.25, 0.25, 0.25]], "relaxed_in": "AM05", "starting_structure": "a measured one from the Crystallography Open Database", "before_relaxation": {"space_group": "F-43m", "cell": {"a": 5.81}, "sites": [["Cd", "4a", 0, 0, 0], ["S", "4c", 0.25, 0.25, 0.25]]}}, "values": {"volume_Å3_per_atom": 24.94, "density_g_per_cm3": 4.81, "band_gap_eV": 1.11, "least_direct_gap_eV": 1.11, "magnetic_order": "none"}, "measured": ["Measured at an unlisted temperature: a = 5.810 Å (Angewandte Chemie (German Edition) 46, 538, 1933; COD 1011251). Cells that old were often given in kX units, and so may be 0.2% too short. The relaxed volume is 1.8% larger."], "notes_on_the_results": {"notes": ["Relaxed CdS: space group F-43m, 2 atoms in the primitive cell, 24.94 Å³ per atom, 4.81 g/cm³", "Neighbours: Cd has 4 S at 2.53 Å [CdS₄ tetrahedron]. S has 4 Cd at 2.53 Å.", "Elemental S couldn't be calculated in AM05, so there is no formation energy.", "Magnetism: no moments survive from a start with parallel spins.", "Band gap (AM05): 1.11 eV, direct, at Γ."]}, "run_times": {"this_calculation": ["VASP, AM05 single point, 2 runs (2 atoms): 9 s (7×7×7 k-mesh) and 15 s (5×5×5 k-mesh, spin-polarised, light settings) on 16 vCPUs (AMD EPYC).", "The learned potential PET-OMat, finite-difference Hessian to precondition DFT's relaxation (2 atoms): 8 s on 4 vCPUs (AMD EPYC).", "VASP, AM05 relaxation (2 atoms, 5×5×5 k-mesh, 3 steps): 18 s on 16 vCPUs (AMD EPYC).", "VASP, AM05 single point with band energies (2 atoms, 6×6×6 k-mesh, bands at 47 k-points): 15 s on 16 vCPUs (AMD EPYC).", "Together these used 16 vCPU-minutes."]}}